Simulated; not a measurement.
{"material": "Be(0001) on MgB₂(10−11) (aluminium diboride structure)", "family": "metal films on borides", "design": {"metal": "Be(0001)", "substrate": "MgB2(10-11)"}, "interface": "Be(0001) on MgB₂(10−11) (aluminium diboride structure)", "metal_structure": "hcp", "model": "A clean film on a clean face, at 0 K. It is strained to a common cell with at least six of its atoms to a layer, and never to a smaller one or a multiple of that, even where the two lattices match, so it usually meets the face at many different sites. The work of adhesion is the work to part them, or twice the metal's surface energy if that is less. The contact angle follows from it by the Young–Dupré equation.", "method": "r²SCAN+rVV10 with PAW at 450 eV, in the DFT code. The learned potential PET-MAD searched for the face's reconstruction and the film's placing, and DFT relaxed the lowest that it found, with the ceramic's lower half held and the film's outer layers rigid. There is no dipole correction. Each material's crystal and surface energy, and an insulator's band edges, were calculated once beforehand, and aren't among this design's timed runs.", "check_against_measurements": {"summary": "The work of adhesion was compared with published wetting, mostly read at second hand (Samsonov 1973, Passerone 2006 and 2007, and others). Nearly all is of liquid drops, whose works were divided by 0.78, the median ratio of the liquids' measured tensions to the calculated surface energies. On 18 pairs, changes were 1.21 J/m² off, against 1.36 for predicting none. All 18 were calculated to wet fully, though 13 were measured at over 90°, perhaps on oxidised faces. Each value is then twice the metal's surface energy, whatever the substrate. With one disputed pair, Cu on TiB₂, the method is no better than predicting no change. The height is unchecked. Those pairs are all on TiB₂, ZrB₂ and HfB₂, so the other borides are unchecked, as are films of Sb, Bi and compounds.", "properties": {"work of adhesion": {"bar": "missed, with an error in a change of 1.21 J/m² where at most 0.45 was allowed, and 55% of signs right where 80% were needed", "least_change_taken_as_resolved": "1.3 J/m²"}}}, "work_of_adhesion_J_per_m2": 2.55, "work_to_part_J_per_m2": 2.55, "work_to_part_before_sides_relax_J_per_m2": 3.9, "work_to_part_by_PET_MAD_J_per_m2": 2.23, "given_back_as_sides_relax_J_per_m2": {"film": 0.48, "ceramic": 0.87}, "contact_angle_degrees": 74, "metal_surface_energy_J_per_m2": 1.99, "ceramic_surface_energy_mean_of_both_faces_J_per_m2": 2.13, "first_layer_above_highest_ceramic_atom_angstrom": 1.56, "first_layer_to_nearest_ceramic_atom": {"Be–B": {"least_angstrom": 1.96, "mean_angstrom": 2.18, "film_atoms": 12, "film_atoms_near_the_least": 10, "near_means_within_angstrom": 0.35}, "Be–Mg": {"least_angstrom": 2.5, "mean_angstrom": 2.64, "film_atoms": 12, "film_atoms_near_the_least": 12, "near_means_within_angstrom": 0.35}}, "in_the_top_angstrom_of_a_cell_of_the_bare_face": "2 B and 1 Mg", "area_angstrom2": 53.9, "film_principal_strains": [0.0428, -0.0254], "angle_as_laid_between_film_shortest_in_plane_bond_and_face_shortest_repeat_degrees": 9.6, "k_mesh": [6, 2, 1], "crystals": ["MgB₂ is indexed in P6/mmm, with a = 3.067 Å, c = 3.504 Å, as DFT relaxed it. It started from the Crystallography Open Database's entry 1000026, which PET-MAD relaxed first."], "structure_relaxed_by_PET_MAD": {"cell_angstrom": [[-3.646, 2.896, 0.0], [-7.688, -8.689, 0.0], [0.0, 0.0, 25.039]], "elements": ["B", "B", "B", "B", "Mg", "Mg", "Mg", "Mg", "B", "B", "B", "B", "B", "B", "B", "B", "Mg", "Mg", "Mg", "Mg", "B", "B", "B", "B", "B", "B", "B", "B", "Mg", "Mg", "Mg", "Mg", "B", "B", "B", "B", "B", "B", "B", "B", "Mg", "Mg", "Mg", "Mg", "B", "B", "B", "B", "Be", "Be", "Be", "Be", "Be", "Be", "Be", "Be", "Be", "Be", "Be", "Be", "Be", "Be", "Be", "Be", "Be", "Be", "Be", "Be", "Be", "Be", "Be", "Be", "Be", "Be", "Be", "Be", "Be", "Be", "Be", "Be", "Be", "Be", "Be", "Be", "Be", "Be", "Be", "Be", "Be", "Be", "Be", "Be", "Be", "Be", "Be", "Be"], "positions_angstrom": [[-5.759, -6.115, 5.5], [-4.749, -3.219, 5.5], [-10.416, -6.115, 5.5], [-3.739, -0.322, 5.5], [-7.146, -4.006, 5.688], [-6.136, -1.11, 5.688], [-8.156, -6.903, 5.688], [-1.479, -1.11, 5.688], [-9.499, -4.81, 5.85], [-4.842, -4.81, 5.85], [-2.822, 0.983, 5.85], [-3.832, -1.913, 5.85], [-8.53, -5.148, 7.472], [-7.519, -2.251, 7.472], [-1.852, 0.645, 7.472], [-2.863, -2.251, 7.472], [-6.258, -5.939, 7.854], [-5.248, -3.043, 7.854], [-10.915, -5.939, 7.854], [-4.238, -0.146, 7.854], [-7.6, -3.846, 8.158], [-6.59, -0.95, 8.158], [-8.611, -6.743, 8.158], [-1.933, -0.95, 8.158], [-6.559, -4.202, 9.586], [-5.533, -1.326, 9.574], [-7.636, -7.076, 9.596], [-4.567, 1.592, 9.566], [-8.956, -4.983, 9.93], [-7.87, -2.138, 9.926], [-2.276, 0.81, 9.928], [-3.222, -2.134, 9.926], [-6.606, -5.818, 10.311], [-5.503, -2.958, 10.292], [-11.287, -5.794, 10.272], [-4.534, -0.058, 10.29], [-5.617, -6.179, 11.724], [-4.463, -3.332, 11.764], [-10.391, -6.101, 11.725], [-3.56, -0.38, 11.758], [-6.826, -4.084, 11.958], [-5.796, -1.262, 11.926], [-8.119, -6.877, 11.986], [-1.268, -1.186, 11.878], [-9.605, -4.768, 12.57], [-4.53, -4.958, 12.378], [-2.76, 0.971, 12.506], [-3.484, -2.021, 12.47], [-8.915, -5.458, 14.253], [-10.829, -4.019, 14.291], [-10.913, -6.143, 13.719], [-11.694, -8.241, 14.044], [-13.017, -4.819, 14.172], [-13.732, -6.895, 14.124], [-14.032, -8.944, 14.157], [-14.468, -11.174, 14.07], [-15.872, -7.555, 14.158], [-16.248, -9.756, 14.023], [-16.501, -11.982, 13.792], [-18.28, -10.503, 14.377], [-9.63, -4.237, 16.016], [-11.455, -2.798, 16.018], [-11.842, -4.951, 15.975], [-12.274, -7.065, 15.896], [-10.045, -6.395, 15.887], [-14.08, -5.658, 15.931], [-14.486, -7.815, 15.985], [-14.86, -9.988, 15.915], [-12.646, -9.226, 15.888], [-16.711, -8.574, 15.883], [-16.973, -10.771, 15.984], [-15.212, -12.17, 15.981], [-9.16, -5.421, 17.754], [-10.983, -3.973, 17.754], [-11.353, -6.145, 17.754], [-11.723, -8.318, 17.754], [-13.176, -4.697, 17.754], [-13.546, -6.87, 17.754], [-13.916, -9.042, 17.754], [-14.285, -11.214, 17.754], [-15.739, -7.594, 17.754], [-16.108, -9.766, 17.754], [-16.478, -11.938, 17.754], [-18.301, -10.49, 17.754], [-9.645, -4.214, 19.539], [-11.468, -2.766, 19.539], [-11.838, -4.939, 19.539], [-12.207, -7.111, 19.539], [-10.014, -6.387, 19.539], [-14.03, -5.663, 19.539], [-14.4, -7.835, 19.539], [-14.77, -10.007, 19.539], [-12.577, -9.283, 19.539], [-16.593, -8.559, 19.539], [-16.963, -10.731, 19.539], [-15.14, -12.179, 19.539]]}, "structure_relaxed_by_DFT": {"cell_angstrom": [[-3.646, 2.896, 0.0], [-7.688, -8.689, 0.0], [0.0, 0.0, 25.039]], "elements": ["B", "B", "B", "B", "Mg", "Mg", "Mg", "Mg", "B", "B", "B", "B", "B", "B", "B", "B", "Mg", "Mg", "Mg", "Mg", "B", "B", "B", "B", "B", "B", "B", "B", "Mg", "Mg", "Mg", "Mg", "B", "B", "B", "B", "B", "B", "B", "B", "Mg", "Mg", "Mg", "Mg", "B", "B", "B", "B", "Be", "Be", "Be", "Be", "Be", "Be", "Be", "Be", "Be", "Be", "Be", "Be", "Be", "Be", "Be", "Be", "Be", "Be", "Be", "Be", "Be", "Be", "Be", "Be", "Be", "Be", "Be", "Be", "Be", "Be", "Be", "Be", "Be", "Be", "Be", "Be", "Be", "Be", "Be", "Be", "Be", "Be", "Be", "Be", "Be", "Be", "Be", "Be"], "positions_angstrom": [[-5.759, -6.115, 5.5], [-4.749, -3.219, 5.5], [-10.416, -6.115, 5.5], [-3.739, -0.322, 5.5], [-7.146, -4.006, 5.688], [-6.136, -1.11, 5.688], [-8.156, -6.903, 5.688], [-1.479, -1.11, 5.688], [-9.499, -4.81, 5.85], [-4.842, -4.81, 5.85], [-2.822, 0.983, 5.85], [-3.832, -1.913, 5.85], [-8.53, -5.148, 7.472], [-7.519, -2.251, 7.472], [-1.852, 0.645, 7.472], [-2.863, -2.251, 7.472], [-6.258, -5.939, 7.854], [-5.248, -3.043, 7.854], [-10.915, -5.939, 7.854], [-4.238, -0.146, 7.854], [-7.6, -3.846, 8.158], [-6.59, -0.95, 8.158], [-8.611, -6.743, 8.158], [-1.933, -0.95, 8.158], [-6.562, -4.21, 9.611], [-5.538, -1.324, 9.583], [-7.63, -7.083, 9.615], [-4.568, 1.589, 9.591], [-8.944, -4.996, 9.944], [-7.879, -2.142, 9.936], [-2.271, 0.801, 9.934], [-3.237, -2.13, 9.94], [-6.607, -5.817, 10.308], [-5.535, -2.95, 10.29], [-11.291, -5.797, 10.283], [-4.564, -0.046, 10.294], [-5.604, -6.19, 11.728], [-4.465, -3.331, 11.756], [-10.358, -6.114, 11.73], [-3.563, -0.382, 11.779], [-6.82, -4.092, 11.99], [-5.813, -1.263, 11.951], [-8.077, -6.911, 12.004], [-1.263, -1.195, 11.914], [-9.534, -4.797, 12.556], [-4.507, -4.953, 12.381], [-2.735, 0.96, 12.515], [-3.48, -2.03, 12.482], [-8.89, -5.456, 14.281], [-10.821, -4.014, 14.333], [-10.874, -6.125, 13.69], [-11.646, -8.25, 14.062], [-12.998, -4.832, 14.196], [-13.674, -6.897, 14.182], [-13.995, -8.928, 14.187], [-14.474, -11.161, 14.093], [-15.85, -7.543, 14.179], [-16.227, -9.713, 13.999], [-16.525, -11.967, 13.753], [-18.264, -10.498, 14.408], [-9.617, -4.238, 16.067], [-11.448, -2.784, 16.069], [-11.831, -4.946, 16.018], [-12.26, -7.065, 15.929], [-10.032, -6.386, 15.912], [-14.063, -5.653, 15.975], [-14.481, -7.812, 16.027], [-14.854, -9.981, 15.95], [-12.64, -9.217, 15.938], [-16.694, -8.579, 15.922], [-16.953, -10.772, 16.015], [-15.196, -12.172, 16.012], [-9.148, -5.42, 17.8], [-10.971, -3.972, 17.8], [-11.341, -6.144, 17.8], [-11.71, -8.317, 17.8], [-13.164, -4.696, 17.8], [-13.533, -6.869, 17.8], [-13.903, -9.041, 17.8], [-14.273, -11.213, 17.8], [-15.726, -7.593, 17.8], [-16.096, -9.765, 17.8], [-16.466, -11.937, 17.8], [-18.289, -10.489, 17.8], [-9.632, -4.214, 19.585], [-11.455, -2.765, 19.585], [-11.825, -4.938, 19.585], [-12.195, -7.11, 19.585], [-10.002, -6.386, 19.585], [-14.018, -5.662, 19.585], [-14.388, -7.834, 19.585], [-14.757, -10.006, 19.585], [-12.564, -9.282, 19.585], [-16.58, -8.558, 19.585], [-16.95, -10.73, 19.585], [-15.127, -12.178, 19.585]]}, "notes_on_the_results": {"warnings": ["The ceramic's top, from which the height is taken, is at its highest B, and 0.29 Å above the bare face's. Of the atoms in its outer 1 Å, 4 of 8 B have risen by 0.12 to 0.30 Å, 4 of 8 B have sunk by 0.14 to 0.19 Å and 3 of 4 Mg have sunk by 0.10 to 0.18 Å. The rest have kept their heights within 0.1 Å."]}, "run_times": ["search of a film's placings with PET-MAD (96 atoms): 98 s on 16 vCPUs (AMD EPYC).", "r²SCAN+rVV10 relaxation of a slab, 5 runs (48 to 96 atoms): 33 to 204 s each on 16 vCPUs (AMD EPYC, Intel Xeon)."]}